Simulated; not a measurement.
{"formula": "Ba4YSbO8", "space_group": "Cmmm", "property": "Seebeck coefficient against doping and temperature", "of": {"carriers": "holes"}, "method": {"name": "Boltzmann equation at a constant relaxation time, on r²SCAN's bands with spin–orbit coupling", "program": "The DFT code and BoltzTraP2 26.3.1", "known_error": "In our only tests with gaps over 1 eV in r²SCAN, on three oxides and TiCoSb, whose gaps reach 2.2 eV, it fell short of all 14 measured coefficients, typically by a third."}, "notes": ["BoltzTraP2 interpolated the bands from 122 k-points that symmetry leaves distinct, and misses further points near the edges by about 1 meV.", "Each mass is that of one parabolic band with as many holes and the same conductivity or Seebeck coefficient.", "The values without an axis are for grains of all orientations side by side.", "While one sign of carrier conducts, the coefficient depends on how the relaxation time changes with energy, and not on its length. The second set of values has scattering in proportion to the density of states, which in doped crystals missed measurements by more, nearly always falling short, and sometimes had the wrong sign.", "Doping only moves the Fermi level in the static crystal's bands, which is crude at 10²¹ per cm³. Phonon drag and polarons are left out, and whether the crystal can be so doped or so heated isn't calculated.", "The remaining notes are on the crystal's structure and ground state.", "The gap in r²SCAN is typically 20 to 30% too narrow, by our tests."], "caution": "Some of these results are doubtful; see the notes after them.", "values": {"net_doping_per_cm3": [1e+18, 1e+19, 1e+20, 1e+21], "seebeck_coefficient_microvolt_per_K": {"300 K": [698, 499, 303, 120], "600 K": [760, 562, 363, 165], "900 K": [813, 614, 416, 223]}, "seebeck_coefficient_with_scattering_by_density_of_states_microvolt_per_K": {"300 K": [625, 427, 232, 59], "600 K": [716, 518, 320, 130], "900 K": [781, 583, 386, 199]}, "seebeck_coefficient_by_axis_microvolt_per_K": {"a": {"300 K": [696, 498, 303, 125], "600 K": [799, 601, 404, 219], "900 K": [909, 711, 514, 330]}, "b": {"300 K": [701, 503, 307, 123], "600 K": [752, 554, 355, 153], "900 K": [770, 572, 373, 168]}, "c": {"300 K": [674, 476, 279, 90], "600 K": [756, 559, 361, 172], "900 K": [884, 687, 491, 315]}}, "conductivity_over_relaxation_time_1e18_per_ohm_m_s": {"300 K": [0.0051, 0.05, 0.49, 3.8], "600 K": [0.0028, 0.028, 0.28, 2.3], "900 K": [0.0021, 0.021, 0.2, 1.8]}, "conductivity_over_relaxation_time_by_axis_1e18_per_ohm_m_s": {"a": {"300 K": [0.0021, 0.021, 0.2, 1.6], "600 K": [0.0013, 0.013, 0.13, 1.1], "900 K": [0.0013, 0.013, 0.13, 1.3]}, "b": {"300 K": [0.011, 0.11, 1.1, 8.8], "600 K": [0.0063, 0.063, 0.62, 5.3], "900 K": [0.0042, 0.042, 0.41, 3.6]}, "c": {"300 K": [0.0017, 0.017, 0.16, 1.1], "600 K": [0.00081, 0.0081, 0.079, 0.64], "900 K": [0.00069, 0.0069, 0.068, 0.64]}}, "fermi_level_below_the_valence_band_top_eV": {"300 K": [-0.15, -0.09, -0.03, 0.04], "600 K": [-0.37, -0.25, -0.13, 0.0], "900 K": [-0.6, -0.42, -0.24, -0.05]}, "conductivity_mass_in_electron_masses": {"300 K": [5.6, 5.6, 5.7, 7.4], "600 K": [10, 10, 10, 12], "900 K": [14, 14, 14, 15]}, "seebeck_mass_in_electron_masses": {"300 K": [4.9, 4.9, 4.9, 4.5], "600 K": [3.9, 3.9, 3.9, 3.5], "900 K": [3.9, 4.0, 3.9, 3.9]}, "highest_power_factor_over_relaxation_time_1e10_W_per_m_K2_s": {"300 K": 6.6, "600 K": 6.6, "900 K": 9.1}, "doping_at_that_power_factor_per_cm3": {"300 K": 5e+20, "600 K": 7e+20, "900 K": 1e+21}, "seebeck_coefficient_at_that_power_factor_microvolt_per_K": {"300 K": 179, "600 K": 195, "900 K": 223}, "gap_of_these_bands_eV": 3.63}, "structure": {"cell": {"a": 5.933, "b": 13.514, "c": 5.962}, "sites": [["Ba", "4i", 0, 0.3528, 0], ["Ba", "4j", 0, 0.1482, 0.5], ["Y", "2a", 0, 0, 0], ["Sb", "2c", 0.5, 0, 0.5], ["O", "4i", 0, 0.1661, 0], ["O", "4j", 0, 0.3495, 0.5], ["O", "8o", 0.2616, 0, 0.2672]], "relaxed_in": "r²SCAN", "starting_structure": "a guess, made by putting other elements into another crystal's structure, and relaxing or resizing it with learned potentials"}, "ground_state": {"method": "r²SCAN", "program": "dft", "energy_above_hull_meV_per_atom": 0, "magnetic_order": "none"}, "notes_on_the_results": {"notes": ["The holes are so heavy that they may hop rather than move in bands, which the calculation assumes.", "The bands have a gap of 3.63 eV, against a gap of 3.63 eV without spin–orbit coupling.", "Within 0.3 eV of their top, the valence bands have maxima at the zone-boundary point k = (0, 0, 0.5) (one valley) and at the zone-boundary point k = (0, 1, 0) (one valley, 0.28 eV lower). Here k is in the reciprocal axes of the conventional cell. Valleys with a barrier of under 15 meV between them count as one.", "The highest power factor is sought among the dopings of 10¹⁷ to 10²¹ per cm³ that give the coefficient the carriers' own sign, and leave the Fermi level within 0.5 eV of the gap. At 900 K it is still rising at one of those limits."]}, "run_times": {"this_property": ["r²SCAN+SOC single point with band energies, 3 runs (14 atoms, 36 k-points): from 17 s (bands at 25 k-points) to 46 s (bands at 100 k-points) on 16 vCPUs (Intel Xeon), summing to 99 s.", "BoltzTraP2, band interpolation and Boltzmann transport (14 atoms, 13 bands, 122 irreducible k-points): 5 s on 4 vCPUs (Intel Xeon).", "BoltzTraP2, band interpolation and search for valleys (14 atoms, 13 bands, 122 irreducible k-points): 2 s on 4 vCPUs (Intel Xeon).", "Together these used 27 vCPU-minutes."]}}